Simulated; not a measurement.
{"formula": "Mg2Rh5ZnSi2", "space_group": "P4/mbm", "property": "orbital make-up of the electronic states", "method": {"name": "r²SCAN, with Löwdin's projections of the states", "program": "our DFT code", "known_error": "In our tests on 61 crystals, our DFT code and VASP agreed within 0.05 eV on a centre and 1 point on a share nine times in ten, but another choice of orbitals often changes a share by 10 to 60% of itself, and typically moves a centre by 0.1 eV, or by 0.3 for an early metal's d and 0.7 for a metal's p."}, "notes": ["Our DFT code projects the states on free atoms' orbitals, made orthogonal by Löwdin's method, and our own script averages over energy, so counts and shares are approximate.", "A shell's centre is the mean energy of the middle 80% of its filled states, over all its element's atoms, and its marks are the means around their 10% and 90% points. Its count includes its share of the bonds, so a formally empty shell has one too.", "In our tests against measurement (in arXiv:1505.05245 and arXiv:2007.11150), r²SCAN put the d states of Zn and Cd 1.6 to 3.2 eV too high.", "Energies are from the Fermi level, and states are counted down to −12 eV, or −17 for Zn 3d and Si 3p. A shell may have gaps between its marks, so its centre is a mean and needn't be a level. Weight in a distant band can pull a mark far out, and the centre too.", "Densities of states are of both spins, and are converged to about 5%, except beside narrow peaks and in dips. Those at the Fermi level are averaged over about 0.1 eV, so beside a steep edge they take in its tail.", "The rest of the states lies in shells that aren't named, such as most elements' outer s, or in no orbital, as between the atoms. Most metals' empty p shells aren't projected on, so their neighbours' counts and shares take in part of that weight."], "values": {"filled_shells": {"Rh 4d": {"electrons_per_atom": 8.6, "centre_eV": -2.8, "lower_mark_eV": -5.3, "upper_mark_eV": -1.1}, "Zn 3d": {"electrons_per_atom": 10.0, "centre_eV": -7.13, "lower_mark_eV": -7.3, "upper_mark_eV": -6.4}, "Si 3p": {"electrons_per_atom": 2.8, "centre_eV": -4.76, "lower_mark_eV": -6.7, "upper_mark_eV": -1.6}}, "states_at_the_fermi_level_per_eV_per_atom": 0.27, "mean_states_per_eV_per_atom_in_ranges_from_the_fermi_level": {"−1.5 to 0 eV": 0.63, "−0.3 to 0 eV": 0.29, "0 to 0.3 eV": 0.28, "0 to 1.5 eV": 0.34}, "shares_at_the_fermi_level_percent": {"Rh 4d": 64, "Si 3p": 15, "the rest": 20}, "states_at_the_fermi_level_per_eV_per_atom_of_its_element": {"Rh 4d": 0.35, "Zn 3d": 0.008, "Si 3p": 0.21}}, "structure": {"cell": {"a": 9.597, "c": 3.142}, "sites": [["Mg", "4g", 0.1708, 0.6708, 0], ["Rh", "2c", 0, 0.5, 0.5], ["Rh", "8j", 0.072, 0.2031, 0.5], ["Zn", "2a", 0, 0, 0], ["Si", "4g", 0.3683, 0.8683, 0]], "relaxed_in": "r²SCAN", "starting_structure": "a calculated one from the Alexandria database"}, "ground_state": {"method": "r²SCAN", "program": "our DFT code", "energy_above_hull_meV_per_atom": 24, "magnetic_order": "none"}, "notes_on_the_results": {"notes": ["Within 1.5 eV of the Fermi level the density of states, per eV and atom and averaged over about 0.1 eV, is highest (1.16) at −1.10 eV. Within 1.5 eV of the Fermi level it is lowest (0.22) at +0.35 eV."]}, "run_times": {"this_property": ["Our DFT code, r²SCAN single point with density of states (20 atoms, 176 k-points, 1,029-point k-mesh for the density of states): 25 s on 16 vCPUs (AMD EPYC)."]}}